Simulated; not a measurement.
{"formula": "Ce(H2PO2)3·H2O", "space_group": "P-1", "property": "band gap", "method": {"name": "HSE06, without phonons or spin–orbit coupling", "program": "dft", "known_error": "We have no test on such magnets, and in our tests on 44 magnetic insulators of 3d metals HSE06 missed the measured gap by 0.7 eV on average."}, "notes": ["The least direct gap is taken within one spin.", "Coordinates of k are in the reciprocal axes of the conventional cell.", "The remaining notes are on the crystal's structure and ground state.", "r²SCAN leaves the 4f electron of trivalent Ce at the Fermi level, which can make an insulator a metal. A partly filled 4f shell has several states in r²SCAN, and a calculation can end in one that is up to 0.1 eV per atom above the lowest.", "r²SCAN+rVV10 can choose the wrong magnetic order, or give one to a crystal that really has none."], "caution": "The crystal's structure or ground state is in some doubt; see the notes after the results.", "structure": {"cell": {"a": 7.096, "b": 7.941, "c": 8.68, "alpha": 109.99, "beta": 98, "gamma": 105.84}, "sites": [["Ce", "2i", 0.1517, 0.3132, 0.3726], ["H", "2i", 0.0561, 0.3553, 0.8787], ["H", "2i", 0.1922, 0.7907, 0.4685], ["H", "2i", 0.1751, 0.9958, 0.5483], ["H", "2i", 0.2288, 0.1707, 0.9155], ["H", "2i", 0.3545, 0.6539, 0.9216], ["H", "2i", 0.3744, 0.8867, 0.8319], ["H", "2i", 0.4549, 0.8614, 0.2539], ["H", "2i", 0.4486, 0.5653, 0.1246], ["P", "2i", 0.0337, 0.1866, 0.9068], ["P", "2i", 0.3543, 0.6927, 0.7748], ["P", "2i", 0.4675, 0.7018, 0.2866], ["O", "2i", -0.0103, 0.2173, 0.0782], ["O", "2i", 0.1176, 0.9788, 0.2451], ["O", "2i", 0.1377, 0.8698, 0.5523], ["O", "2i", 0.1513, 0.5706, 0.6466], ["O", "2i", 0.285, 0.63, 0.3482], ["O", "2i", 0.323, 0.2443, 0.603], ["O", "2i", 0.4646, 0.337, 0.2882]], "relaxed_in": "r²SCAN+rVV10", "starting_structure": "a measured one from the Crystallography Open Database"}, "values": {"band_gap_eV": 4.57, "gap_type": "indirect, but nearly direct", "valence_top_at": "zone-boundary point k = (0.5, 0, −0.5)", "conduction_bottom_at": "Γ", "least_direct_gap_eV": 4.58, "least_direct_gap_at": "Γ"}, "ground_state": {"method": "r²SCAN+rVV10", "program": "dft", "energy_above_hull_meV_per_atom": 54, "band_gap_eV": 1.06, "magnetic_order": "ferromagnetic", "kind_of_order_is_decided_in_this_method": false}, "notes_on_the_results": {"notes": ["Both edges belong to the majority spin.", "The remaining notes are on the crystal's structure and ground state.", "The magnetic order is undecided, since the lowest states are too close to rank with confidence."]}, "run_times": {"this_property": ["HSE06 single point with band energies, with its SCF unconverged (38 atoms, 3×3×3 k-mesh, bands at 7 k-points, spin-polarised): 2.0 min on 32 vCPUs (AMD EPYC).", "HSE06 single point with band energies (38 atoms, 3×3×3 k-mesh, bands at 7 k-points, spin-polarised): 16 min on 32 vCPUs (AMD EPYC).", "Together these used 9.6 vCPU-hours."]}}